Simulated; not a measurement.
{"subject": "A step of wet etching: the Si–O bond of Si(OSiH₃)F₂–OSiH₃, attacked in water by H₃O⁺ (hydrolysis), with 6 further water molecules", "context": "The cluster is a free molecule that stands for one site of SiO₂, with no lattice to hold it. The etchant is met in acid baths. Clusters and etchants are crossed systematically, so this needn't be a workable etch, and one step's rate isn't a film's etch rate.", "cluster_smiles": "F[Si:1](F)(O[SiH3])[O:2][SiH3]", "etchant_smiles": "[OH3+:3]", "numbered_atoms": "1 is the centre, 2 leaves it, and 3 or an atom like it attacks. Protons on N, O, S and halogens are free to move, so the names are of the starting forms.", "total_charge": 1, "method": {"search": "A learned potential (OrbMol-v2), with a correction for the solvent that we fitted to DFT, searched at random for the complexes, intermediates and saddles, with protons passing directly or by way of the other molecules. It kept only paths on which the named etchant breaks the named bond, though a water may bind the centre too, and which leave the cluster's other bonds whole. So an attack by another of the molecules, on another bond or on a capping group may be faster. Most of that search ran on a quicker network that we taught to copy the potential, which then refined the lowest. All structures are closed shells, so no path by way of radicals, or of the solid's own electrons and holes, was searched.", "structures_and_vibrations": "B3LYP-D4 in PySCF, in a C-PCM continuum of water with SMD's radii (but at least 2 Å for metals), then converged the lowest candidates, followed each saddle downhill to both its ends by relaxations in short steps, and gave the vibrations, by differences of its forces. Its basis is def2-SVP on H to F, and def2-TZVP on heavier atoms without the main groups' f functions, with diffuse functions on N, chalcogens and halogens. Every structure, vibration and energy here is from DFT or beyond. ", "energies": "Final energies are single points by PySCF, in the def2-TZVPD basis with density fitting, in SMD's continuum of water at 25 °C, with SMD18's radii for Br and I and at least 2 Å for each metal. Elements past Kr have def2's scalar-relativistic core potentials, and there is no other relativity, no spin–orbit coupling and no counterpoise correction. The second continuum is C-PCM, with 1.2 times the van der Waals radii (1.32 Å for H, and at least 2.4 Å for metals) and no surface tensions. The values in a vacuum are on the same structures. There most ions with two or more negative charges don't bind their last electrons, which only the basis holds in. CCSD(T) is a composite estimate of its basis limit in a vacuum, with ωB97M-V's solvation energy added: Hartree–Fock in quadruple zeta, MP2's correlation extrapolated from triple and quadruple zeta (both by PySCF), and Psi4's DLPNO-CCSD(T) less its local MP2 in triple zeta, with its normal cut-offs, but for a tight one on pairs and looser ones on triples. The bases are jun-cc-pV(n+d)Z for H, B to F and Al to Cl, cc-pwCVnZ for the d block, and aug-cc-pwCVnZ less its highest diffuse shell for the heavier p block, with core potentials from Cu on. The d block's outer cores and the heavier p block's d shells are correlated, and other cores are frozen. On 14 small reactions of ours, the local approximation was 0.014 eV (0.6% of their mean size) from canonical CCSD(T) on average, and at most 0.04 eV (3%), and bound every complex a little too weakly.", "charges_and_bond_orders": "Charges, Wiberg's bond orders (both in intrinsic atomic orbitals) and frontier levels are ωB97M-V's in SMD. Atoms are numbered by their lines in that point's own structure, and angles are in degrees.", "free_energies": "A free energy adds to each method's energy the zero-point and thermal terms of a rigid rotor and harmonic oscillator, with Grimme's free-rotor entropy for soft modes, at 1 mol/L. Each state is the lowest arrangement that was found for it, with no symmetry number or entropy of conformers, so values are for one bond. Changes of conformer and of hydrogen bonds, the moves of protons away from an intermediate's centre or within the reactants' and products' complexes, and a metal's uptake of water are all taken to be fast.", "barriers_and_rates": "The barrier is the largest rise in free energy along the path, from the separate reactants, their complex, or any intermediate that is reached before that rise's top. B3LYP-D4, with estimated thermal terms, judges which minima off the path are so reached. But where such a minimum seemed deep enough to raise the barrier, and its way in lay within about 30 kJ/mol of that top, ωB97M-V at 25 °C settles it for all methods. Every method's barrier is along the path that is lowest by ωB97M-V, which needn't be its own lowest. Rates are Eyring's, with no tunnelling or recrossing. The continuum is that of pure water at 25 °C at every temperature, which is a rough stand-in for a hot or concentrated bath, and its own entropy is counted in the energy. Bringing molecules together costs a gas's entropy here, so a barrier from the separate reactants probably grows too fast with temperature, by roughly 15 kJ/mol in 100 K, and these rates give no reliable activation energy."}, "known_errors": "These calculations missed their check against measurements, in every method. On 31 measured rates of molecules in water, ωB97M-V's barriers are 13 kJ/mol (17%) off on average, which is over a hundredfold in rate. It orders 49 of 53 clearly different pairs of molecules' rates rightly, but its differences are about as far off as the measured ones are large. Against 19 etch rates of Si, Ge and their compounds, each taken as one site's barrier, it's 27 kJ/mol (30%) off, and orders only 16 of 21 clear pairs rightly, so it doesn't predict selectivities. Its 22 activation energies are 30 kJ/mol (51%) too low on average. No molecule tested an oxidation, fluoride's attack on Si, or any bond of Si or Ge but Si–O, and nothing tested HfO₂, ZrO₂, a low-k film or any III–V compound but AlN. For Si–O bonds, ωB97M-V's barriers are 13 kJ/mol (19%) too high on average for four methylsiloxanes with H₃O⁺ and OH⁻, but 30 (30%) too low against six etch rates of silica. H₃O⁺ has to stay beside the bond, and one of its own few waters attacks, so its barrier is probably higher than in a bath. Water's own path also runs in such a bath, so a barrier above water's doesn't mean that this etchant slows the step. In our own tests, three new searches in place of the one, with an earlier and less thorough way of following them up, moved 102 barriers by 4 kJ/mol (6%) on average, 13 of them by over 10, and by at most 26. Converging and vibrating the structures again in a triple-zeta basis on every atom moved 21 smaller cases' barriers by 1.2 kJ/mol (1.4%) on average, and by at most 4. The forces leave out the grid's response. Adding it, on a finer grid, moved 34 structures' free energies by 0.3 kJ/mol on average (0.4% of a typical barrier), and by at most 3.", "separate_reactants": {"about": "The zero of every level is the cluster alone at 1 mol/L, and the etchant together with its waters at 1 mol/L, each in the continuum. The etchant's waters are arranged as in a further search, for forms with fewer hydrogen bonds, whose softer vibrations lower the free energy. ", "cluster": {"centre": "Si2", "centre's_charge": 2.09, "centre's_neighbours": [{"atoms": "Si2–O6", "group": "O(Si), which leaves", "length_ang": 1.59, "bond_order": 0.78, "charge": -1.02, "hydrogen_bonds_accepted": 0}, {"atoms": "Si2–F1", "group": "F", "length_ang": 1.597, "bond_order": 0.64, "charge": -0.58, "hydrogen_bonds_accepted": 0, "angle_from_the_leaving_atom": 109}, {"atoms": "Si2–F3", "group": "F", "length_ang": 1.596, "bond_order": 0.64, "charge": -0.58, "hydrogen_bonds_accepted": 0, "angle_from_the_leaving_atom": 109}, {"atoms": "Si2–O4", "group": "O(Si)", "length_ang": 1.589, "bond_order": 0.78, "charge": -1.02, "hydrogen_bonds_accepted": 0, "angle_from_the_leaving_atom": 115}], "highest_filled_eV": -11.351, "lowest_empty_eV": 0.655, "imaginary_modes_counted_as_real_per_cm": ["36i"]}, "etchant_with_its_waters": {"molecules": "H₃O⁺ + 6 H₂O", "highest_filled_eV": -11.662, "imaginary_modes_counted_as_real_per_cm": ["61i", "9i"]}}, "mechanism": "associative: the centre takes a new group, and the bond breaks afterwards", "lowest_path_found": [{"point": "the reactants' complex", "molecules": "Si₃H₆O₂F₂ + H₃O⁺ + 6 H₂O", "free_energy_at_25_C_kJ_per_mol": {"ωB97M-V": 35.8, "PBE0-D3(BJ)": 36.8, "r²SCAN-D4": 31.6, "LC-ωPBE-D3(BJ)": 39.7, "ωB97M-V in C-PCM": 42.7}, "energy_without_thermal_terms_by_ωB97M-V_kJ_per_mol": -46.7, "centre": "Si2", "centre's_charge": 2.06, "centre's_neighbours": [{"atoms": "Si2–O6", "group": "O(Si), which leaves", "length_ang": 1.592, "bond_order": 0.78, "charge": -1.01, "hydrogen_bonds_accepted": 0}, {"atoms": "Si2–F1", "group": "F", "length_ang": 1.6, "bond_order": 0.64, "charge": -0.58, "hydrogen_bonds_accepted": 0, "angle_from_the_leaving_atom": 107}, {"atoms": "Si2–F3", "group": "F", "length_ang": 1.593, "bond_order": 0.64, "charge": -0.57, "hydrogen_bonds_accepted": 0, "angle_from_the_leaving_atom": 112}, {"atoms": "Si2–O4", "group": "O(Si)", "length_ang": 1.598, "bond_order": 0.77, "charge": -1.01, "hydrogen_bonds_accepted": 0, "angle_from_the_leaving_atom": 116}]}, {"point": "saddle 1", "what": "Between the two ends of its descents, Si2–O11 forms.", "unstable_mode_per_cm": "157i", "that_mode_mostly_changes": ["Si2–O11"], "free_energy_at_25_C_kJ_per_mol": {"ωB97M-V": 60.1, "PBE0-D3(BJ)": 64.8, "r²SCAN-D4": 58.1, "LC-ωPBE-D3(BJ)": 68.4, "ωB97M-V in C-PCM": 70.1}, "energy_without_thermal_terms_by_ωB97M-V_kJ_per_mol": -35.4, "centre": "Si2", "centre's_charge": 2.01, "centre's_neighbours": [{"atoms": "Si2–O6", "group": "O(Si), which leaves", "length_ang": 1.61, "bond_order": 0.76, "charge": -1.01, "hydrogen_bonds_accepted": 0}, {"atoms": "Si2–F1", "group": "F", "length_ang": 1.635, "bond_order": 0.59, "charge": -0.6, "hydrogen_bonds_accepted": 0, "angle_from_the_leaving_atom": 99}, {"atoms": "Si2–F3", "group": "F", "length_ang": 1.605, "bond_order": 0.64, "charge": -0.57, "hydrogen_bonds_accepted": 0, "angle_from_the_leaving_atom": 119}, {"atoms": "Si2–O4", "group": "O(Si)", "length_ang": 1.626, "bond_order": 0.71, "charge": -1.01, "hydrogen_bonds_accepted": 1, "angle_from_the_leaving_atom": 120}, {"atoms": "Si2–O11", "group": "OH₂", "length_ang": 2.303, "bond_order": 0.21, "charge": -0.74, "hydrogen_bonds_accepted": 0, "angle_from_the_leaving_atom": 82}]}, {"point": "intermediate 1", "what": "an adduct", "molecules": "Si₃H₈O₃F₂ + H₃O⁺ + 5 H₂O", "free_energy_at_25_C_kJ_per_mol": {"ωB97M-V": 47.1, "PBE0-D3(BJ)": 47.8, "r²SCAN-D4": 41.0, "LC-ωPBE-D3(BJ)": 48.7, "ωB97M-V in C-PCM": 56.0}, "energy_without_thermal_terms_by_ωB97M-V_kJ_per_mol": -46.7, "centre": "Si2", "centre's_charge": 1.97, "centre's_neighbours": [{"atoms": "Si2–O6", "group": "O(Si), which leaves", "length_ang": 1.638, "bond_order": 0.71, "charge": -1.02, "hydrogen_bonds_accepted": 0}, {"atoms": "Si2–F1", "group": "F", "length_ang": 1.697, "bond_order": 0.52, "charge": -0.61, "hydrogen_bonds_accepted": 0, "angle_from_the_leaving_atom": 94}, {"atoms": "Si2–F3", "group": "F", "length_ang": 1.629, "bond_order": 0.61, "charge": -0.59, "hydrogen_bonds_accepted": 0, "angle_from_the_leaving_atom": 123}, {"atoms": "Si2–O4", "group": "O(Si)", "length_ang": 1.669, "bond_order": 0.66, "charge": -1.0, "hydrogen_bonds_accepted": 1, "angle_from_the_leaving_atom": 121}, {"atoms": "Si2–O11", "group": "OH₂", "length_ang": 1.842, "bond_order": 0.44, "charge": -0.71, "hydrogen_bonds_accepted": 0, "angle_from_the_leaving_atom": 87}]}, {"point": "saddle 2", "what": "Between the two ends of its descents, H25 moves from O9 to O13.", "unstable_mode_per_cm": "447i", "that_mode_mostly_changes": ["O13–H25", "O9–H25"], "free_energy_at_25_C_kJ_per_mol": {"ωB97M-V": 52.3, "PBE0-D3(BJ)": 52.0, "r²SCAN-D4": 39.9, "LC-ωPBE-D3(BJ)": 54.5, "ωB97M-V in C-PCM": 76.4}, "energy_without_thermal_terms_by_ωB97M-V_kJ_per_mol": -40.2, "centre": "Si2", "centre's_charge": 1.95, "centre's_neighbours": [{"atoms": "Si2–O6", "group": "O(Si), which leaves", "length_ang": 1.647, "bond_order": 0.71, "charge": -1.01, "hydrogen_bonds_accepted": 0}, {"atoms": "Si2–F1", "group": "F", "length_ang": 1.727, "bond_order": 0.47, "charge": -0.61, "hydrogen_bonds_accepted": 1, "angle_from_the_leaving_atom": 90}, {"atoms": "Si2–F3", "group": "F", "length_ang": 1.699, "bond_order": 0.5, "charge": -0.64, "hydrogen_bonds_accepted": 0, "angle_from_the_leaving_atom": 93}, {"atoms": "Si2–O4", "group": "O(Si)", "length_ang": 1.668, "bond_order": 0.66, "charge": -1.01, "hydrogen_bonds_accepted": 1, "angle_from_the_leaving_atom": 120}, {"atoms": "Si2–O9", "group": "OH₂", "length_ang": 1.714, "bond_order": 0.6, "charge": -0.75, "hydrogen_bonds_accepted": 0, "angle_from_the_leaving_atom": 122}], "other_changing_bonds": [{"atoms": "O9–H25", "length_ang": 1.164, "bond_order": 0.46}, {"atoms": "O13–H25", "length_ang": 1.259, "bond_order": 0.37}]}, {"point": "intermediate 2", "what": "an adduct", "molecules": "Si₃H₇O₃F₂⁻ + 2 H₃O⁺ + 4 H₂O", "free_energy_at_25_C_kJ_per_mol": {"ωB97M-V": 50.0, "PBE0-D3(BJ)": 49.0, "r²SCAN-D4": 39.9, "LC-ωPBE-D3(BJ)": 50.1, "ωB97M-V in C-PCM": 73.4}, "energy_without_thermal_terms_by_ωB97M-V_kJ_per_mol": -50.6, "centre": "Si2", "centre's_charge": 1.94, "centre's_neighbours": [{"atoms": "Si2–O6", "group": "O(Si), which leaves", "length_ang": 1.65, "bond_order": 0.7, "charge": -1.02, "hydrogen_bonds_accepted": 0}, {"atoms": "Si2–F1", "group": "F", "length_ang": 1.778, "bond_order": 0.43, "charge": -0.61, "hydrogen_bonds_accepted": 1, "angle_from_the_leaving_atom": 91}, {"atoms": "Si2–F3", "group": "F", "length_ang": 1.681, "bond_order": 0.52, "charge": -0.64, "hydrogen_bonds_accepted": 0, "angle_from_the_leaving_atom": 93}, {"atoms": "Si2–O4", "group": "O(Si)", "length_ang": 1.677, "bond_order": 0.65, "charge": -1.0, "hydrogen_bonds_accepted": 1, "angle_from_the_leaving_atom": 118}, {"atoms": "Si2–O9", "group": "OH", "length_ang": 1.686, "bond_order": 0.67, "charge": -0.83, "hydrogen_bonds_accepted": 1, "angle_from_the_leaving_atom": 121}]}, {"point": "saddle 3", "what": "Between the two ends of its descents, H21 moves from O8 to O6.", "unstable_mode_per_cm": "424i", "that_mode_mostly_changes": ["O8–H21", "O6–H21"], "free_energy_at_25_C_kJ_per_mol": {"ωB97M-V": 60.7, "PBE0-D3(BJ)": 58.3, "r²SCAN-D4": 49.3, "LC-ωPBE-D3(BJ)": 62.5, "ωB97M-V in C-PCM": 73.6}, "energy_without_thermal_terms_by_ωB97M-V_kJ_per_mol": -30.5, "centre": "Si2", "centre's_charge": 1.96, "centre's_neighbours": [{"atoms": "Si2–O6", "group": "OH(Si), which leaves", "length_ang": 1.833, "bond_order": 0.45, "charge": -0.89, "hydrogen_bonds_accepted": 0}, {"atoms": "Si2–F1", "group": "F", "length_ang": 1.646, "bond_order": 0.57, "charge": -0.58, "hydrogen_bonds_accepted": 1, "angle_from_the_leaving_atom": 88}, {"atoms": "Si2–F3", "group": "F", "length_ang": 1.695, "bond_order": 0.53, "charge": -0.63, "hydrogen_bonds_accepted": 0, "angle_from_the_leaving_atom": 177}, {"atoms": "Si2–O4", "group": "O(Si)", "length_ang": 1.65, "bond_order": 0.68, "charge": -1.01, "hydrogen_bonds_accepted": 0, "angle_from_the_leaving_atom": 87}, {"atoms": "Si2–O14", "group": "OH", "length_ang": 1.655, "bond_order": 0.72, "charge": -0.88, "hydrogen_bonds_accepted": 1, "angle_from_the_leaving_atom": 89}], "other_changing_bonds": [{"atoms": "O6–H21", "length_ang": 1.166, "bond_order": 0.45}, {"atoms": "O8–H21", "length_ang": 1.258, "bond_order": 0.37}]}, {"point": "intermediate 3", "what": "an adduct", "molecules": "Si₃H₈O₃F₂ + H₃O⁺ + 5 H₂O", "free_energy_at_25_C_kJ_per_mol": {"ωB97M-V": 56.9, "PBE0-D3(BJ)": 57.1, "r²SCAN-D4": 51.0, "LC-ωPBE-D3(BJ)": 58.7, "ωB97M-V in C-PCM": 67.4}, "energy_without_thermal_terms_by_ωB97M-V_kJ_per_mol": -35.1, "centre": "Si2", "centre's_charge": 1.98, "centre's_neighbours": [{"atoms": "Si2–O6", "group": "OH(Si), which leaves", "length_ang": 1.934, "bond_order": 0.37, "charge": -0.84, "hydrogen_bonds_accepted": 0}, {"atoms": "Si2–F1", "group": "F", "length_ang": 1.671, "bond_order": 0.54, "charge": -0.62, "hydrogen_bonds_accepted": 0, "angle_from_the_leaving_atom": 177}, {"atoms": "Si2–F3", "group": "F", "length_ang": 1.627, "bond_order": 0.61, "charge": -0.59, "hydrogen_bonds_accepted": 0, "angle_from_the_leaving_atom": 85}, {"atoms": "Si2–O4", "group": "O(Si)", "length_ang": 1.643, "bond_order": 0.68, "charge": -1.02, "hydrogen_bonds_accepted": 0, "angle_from_the_leaving_atom": 84}, {"atoms": "Si2–O13", "group": "OH", "length_ang": 1.641, "bond_order": 0.74, "charge": -0.88, "hydrogen_bonds_accepted": 1, "angle_from_the_leaving_atom": 90}]}, {"point": "saddle 4", "what": "Between the two ends of its descents, Si2–O6 breaks.", "unstable_mode_per_cm": "136i", "that_mode_mostly_changes": ["Si2–O6"], "free_energy_at_25_C_kJ_per_mol": {"ωB97M-V": 58.8, "PBE0-D3(BJ)": 60.7, "r²SCAN-D4": 54.3, "LC-ωPBE-D3(BJ)": 64.0, "ωB97M-V in C-PCM": 67.8}, "energy_without_thermal_terms_by_ωB97M-V_kJ_per_mol": -29.5, "centre": "Si2", "centre's_charge": 2.01, "centre's_neighbours": [{"atoms": "Si2–O6", "group": "OH(Si), which leaves", "length_ang": 2.29, "bond_order": 0.2, "charge": -0.87, "hydrogen_bonds_accepted": 0}, {"atoms": "Si2–F1", "group": "F", "length_ang": 1.635, "bond_order": 0.58, "charge": -0.6, "hydrogen_bonds_accepted": 0, "angle_from_the_leaving_atom": 177}, {"atoms": "Si2–F3", "group": "F", "length_ang": 1.607, "bond_order": 0.63, "charge": -0.58, "hydrogen_bonds_accepted": 0, "angle_from_the_leaving_atom": 80}, {"atoms": "Si2–O4", "group": "O(Si)", "length_ang": 1.616, "bond_order": 0.72, "charge": -1.01, "hydrogen_bonds_accepted": 0, "angle_from_the_leaving_atom": 80}, {"atoms": "Si2–O13", "group": "OH", "length_ang": 1.62, "bond_order": 0.78, "charge": -0.88, "hydrogen_bonds_accepted": 1, "angle_from_the_leaving_atom": 84}]}, {"point": "the products' complex", "molecules": "Si₂H₄O₂F₂ + SiH₄O + H₃O⁺ + 5 H₂O", "energy_without_thermal_terms_by_ωB97M-V_kJ_per_mol": -38.3, "centre": "Si2", "centre's_charge": 2.06, "centre's_neighbours": [{"atoms": "Si2–O6", "group": "OH(Si), which leaves", "length_ang": 3.499, "bond_order": 0, "charge": -0.89, "hydrogen_bonds_accepted": 1}, {"atoms": "Si2–F1", "group": "F", "length_ang": 1.595, "bond_order": 0.65, "charge": -0.57, "hydrogen_bonds_accepted": 0}, {"atoms": "Si2–F3", "group": "F", "length_ang": 1.602, "bond_order": 0.64, "charge": -0.58, "hydrogen_bonds_accepted": 0}, {"atoms": "Si2–O4", "group": "O(Si)", "length_ang": 1.595, "bond_order": 0.77, "charge": -1.01, "hydrogen_bonds_accepted": 0}, {"atoms": "Si2–O12", "group": "OH", "length_ang": 1.605, "bond_order": 0.8, "charge": -0.91, "hydrogen_bonds_accepted": 1}]}], "barrier": {"range_over_the_methods_kJ_per_mol": 18.3, "that_range_as_percent_of_ωB97M-V's_barrier": 30, "by_ωB97M-V_it_runs": "from the separate reactants to saddle 3", "its_parts_by_ωB97M-V_kJ_per_mol": {"energy_in_a_vacuum": -7.4, "the_continuum": -23.1, "zero_point_energy": 14.4, "thermal_enthalpy": -11.8, "minus_T_times_entropy": 88.7}, "the_same_rise_by_the_structures'_B3LYP-D4_kJ_per_mol": 61.4}, "rates": [{"celsius": 25, "barrier_by_ωB97M-V_kJ_per_mol": 60.7, "log10_of_the_rate_per_second_with_1_mol_per_L_of_etchant": {"ωB97M-V": 2.2, "PBE0-D3(BJ)": 1.4, "r²SCAN-D4": 2.6, "LC-ωPBE-D3(BJ)": 0.8, "ωB97M-V in C-PCM": -0.6}, "log10_of_the_dilute_rate_constant_from_the_separate_reactants_by_ωB97M-V_L_per_mol_s": 2.2}, {"celsius": 80, "barrier_by_ωB97M-V_kJ_per_mol": 75.9, "log10_of_the_rate_per_second_with_1_mol_per_L_of_etchant": {"ωB97M-V": 1.6, "PBE0-D3(BJ)": 1.2, "r²SCAN-D4": 2.2, "LC-ωPBE-D3(BJ)": 0.6, "ωB97M-V in C-PCM": -0.7}}, {"celsius": 160, "barrier_by_ωB97M-V_kJ_per_mol": 97.7, "log10_of_the_rate_per_second_with_1_mol_per_L_of_etchant": {"ωB97M-V": 1.2, "PBE0-D3(BJ)": 1.0, "r²SCAN-D4": 1.8, "LC-ωPBE-D3(BJ)": 0.5, "ωB97M-V in C-PCM": -0.7}}], "net_reaction": {"about": "That bond's reaction with the neutral reagent, between separate molecules in the continuum with no explicit water, each at 1 mol/L but for water, which is pure. Against eight measured equilibria, ωB97M-V's net reactions are 28 kJ/mol (109%) too favourable for the four in which HF replaces a borate's OH, and 6 (47%) off on average for the rest.", "smiles": "F[Si](F)(O[SiH3])O[SiH3] + O >> O[SiH3] + O[Si](F)(F)O[SiH3]", "free_energy_at_25_C_kJ_per_mol": {"ωB97M-V": 6.5, "PBE0-D3(BJ)": 7.6, "r²SCAN-D4": 5.5, "LC-ωPBE-D3(BJ)": 9.4, "CCSD(T)": 9.1, "ωB97M-V in C-PCM": 7.0}, "energy_without_thermal_terms_by_ωB97M-V_kJ_per_mol": 17.1}, "other_saddles_or_held_points": {"about": "These are the structures' own B3LYP-D4 energies, with no thermal terms, above the reactants' complex. None is on the paths above.", "list": [{"between": ["the products' complex", "intermediate 2"], "is_a_saddle": true, "energy_kJ_per_mol": 39.9, "changing_bonds_ang": ["Si–O 2.22", "O–H 1.03", "O–H 1.54"]}]}, "starts_in_the_search": 9356, "series": ["Si–OSiH₃, with F or OSiH₃ on the centre, in which what changes is the number of OSiH₃ groups on the centre", "Si(OSiH₃)–OSiH₃, with OH or F on the centre, in which what changes is the number of F groups on the centre", "Si(OSiH₃)F₂–OSiH₃ with each etchant"], "structures_ang": {"the separate cluster": ["F 0.261 2.665 0.626", "Si -0.542 1.388 0.104", "F -1.991 1.951 -0.260", "O 0.155 0.840 -1.214", "Si 0.895 -0.224 -2.245", "O -0.681 0.331 1.283", "Si -0.407 -1.057 2.145", "H 0.279 -0.064 -3.579", "H 0.693 -1.600 -1.737", "H 2.336 0.105 -2.293", "H 0.588 -1.880 1.422", "H 0.105 -0.674 3.479", "H -1.691 -1.781 2.269"], "the reactants' complex": ["F 0.995 1.417 -3.590", "Si 0.234 0.526 -2.500", "F 1.304 0.385 -1.328", "O -1.033 1.360 -1.998", "Si -2.674 1.367 -1.731", "O -0.081 -0.880 -3.176", "Si -0.650 -2.436 -3.183", "O 2.410 -0.487 2.047", "O 0.517 -0.162 3.859", "O 1.460 -2.156 0.383", "O -0.987 -1.183 -0.205", "O 2.746 1.807 1.011", "O -1.111 0.690 1.782", "O 0.264 2.821 0.722", "H -2.922 1.480 -0.280", "H -3.225 2.546 -2.435", "H -3.266 0.124 -2.272", "H -2.072 -2.450 -2.778", "H -0.513 -2.929 -4.571", "H 0.161 -3.264 -2.266", "H 1.723 -0.370 2.773", "H -2.009 0.901 2.082", "H 1.849 2.212 0.850", "H 0.268 -0.974 4.330", "H 0.715 0.488 4.554", "H 1.365 -3.029 0.794", "H 0.536 -1.868 0.146", "H -1.722 -1.803 -0.087", "H 2.024 -1.164 1.361", "H 3.154 1.729 0.134", "H 2.544 0.438 1.591", "H -1.087 -0.523 0.524", "H -0.622 0.394 2.584", "H -0.288 2.083 1.078", "H -0.005 2.908 -0.205"], "saddle 1": ["F -0.150 2.437 -3.681", "Si -0.437 1.382 -2.465", "F -1.585 2.241 -1.744", "O 1.003 1.412 -1.710", "Si 2.559 0.854 -1.892", "O -0.852 0.094 -3.336", "Si -1.475 -1.442 -3.282", "O 1.016 -1.458 0.441", "O -0.576 -0.247 3.416", "O 1.568 0.432 2.121", "O -1.035 0.010 -0.715", "O 0.726 2.528 0.966", "O -1.722 1.447 1.540", "O -0.619 -2.726 2.234", "H 3.223 1.597 -2.987", "H 3.251 1.094 -0.609", "H 2.525 -0.592 -2.210", "H -1.479 -1.927 -4.680", "H -0.618 -2.321 -2.456", "H -2.858 -1.421 -2.758", "H 1.661 -2.004 -0.035", "H -2.601 1.814 1.722", "H 1.294 1.320 1.647", "H -0.678 -1.183 3.115", "H -0.663 -0.252 4.382", "H 0.801 0.219 2.755", "H 1.496 -0.301 1.418", "H -0.283 -0.527 -0.376", "H 0.498 -2.066 1.024", "H -0.229 2.350 1.141", "H 0.838 2.326 0.017", "H -1.352 0.523 0.066", "H -1.485 0.886 2.312", "H -1.468 -3.020 1.865", "H -0.295 -3.479 2.754"], "intermediate 1": ["F -0.251 0.406 -3.649", "Si -0.510 -0.251 -2.106", "F -1.039 -1.637 -2.779", "O 1.118 -0.204 -1.738", "Si 2.438 -0.024 -2.753", "O -1.517 0.957 -1.648", "Si -1.931 2.464 -2.179", "O 0.595 -3.067 0.385", "O -0.844 -0.742 3.834", "O 1.436 -1.293 2.351", "O -0.866 -1.035 -0.478", "O 1.777 0.597 0.738", "O -1.762 0.375 1.528", "O 0.013 2.387 1.136", "H 2.510 1.355 -3.282", "H 3.620 -0.295 -1.906", "H 2.367 -1.005 -3.858", "H -0.719 3.288 -2.399", "H -2.710 2.379 -3.438", "H -2.768 3.078 -1.123", "H 1.296 -3.344 -0.228", "H -2.726 0.482 1.515", "H 1.628 -0.177 1.439", "H -1.306 -1.516 4.195", "H -0.739 -0.134 4.584", "H 0.651 -1.118 2.920", "H 1.165 -2.027 1.753", "H -0.325 -1.815 -0.162", "H 0.105 -3.878 0.602", "H 1.105 1.358 0.936", "H 1.526 0.235 -0.158", "H -1.194 -0.484 0.302", "H -1.535 -0.034 2.400", "H -0.752 1.793 1.334", "H 0.144 2.927 1.931"], "saddle 2": ["F 0.050 -1.766 -0.849", "Si -0.298 -0.216 -1.528", "F -0.728 1.344 -2.044", "O 1.307 0.230 -1.438", "Si 2.746 -0.511 -1.791", "O -0.869 -0.930 -2.897", "Si -1.478 -0.400 -4.336", "O 1.266 0.489 2.506", "O -1.307 0.070 -0.173", "O 1.381 2.204 0.551", "O -1.209 0.742 3.249", "O 1.374 -1.872 1.545", "O -1.348 2.205 0.962", "O -1.922 -1.515 1.860", "H 3.270 -1.232 -0.609", "H 2.561 -1.461 -2.914", "H 3.701 0.552 -2.180", "H -1.712 -1.601 -5.172", "H -2.762 0.315 -4.139", "H -0.515 0.494 -5.023", "H 1.309 -0.465 2.104", "H 0.861 -1.932 0.710", "H 1.377 1.163 1.753", "H -1.597 -0.105 2.922", "H -1.378 1.120 0.325", "H 2.082 2.874 0.529", "H 1.471 1.670 -0.269", "H 0.327 0.611 2.876", "H 0.974 -2.518 2.149", "H -1.462 0.835 4.181", "H -1.462 -0.630 0.524", "H -0.408 2.488 0.854", "H -1.408 1.893 1.899", "H -1.362 -2.285 2.050", "H -2.829 -1.859 1.813"], "intermediate 2": ["F 0.144 -1.904 -1.281", "Si -0.396 -0.236 -1.582", "F -0.930 1.350 -1.741", "O 1.187 0.278 -1.376", "Si 2.646 -0.431 -1.726", "O -0.881 -0.650 -3.103", "Si -0.968 -2.024 -4.008", "O 0.907 -0.060 2.496", "O -1.437 -0.407 -0.267", "O 1.334 1.882 0.839", "O -1.483 0.332 3.574", "O 0.900 -2.312 1.309", "O -2.383 1.359 1.301", "O -0.918 3.410 1.060", "H 3.045 -1.392 -0.672", "H 2.581 -1.119 -3.036", "H 3.641 0.665 -1.782", "H -1.587 -1.650 -5.301", "H 0.379 -2.589 -4.262", "H -1.812 -3.047 -3.344", "H 0.905 -0.958 1.978", "H 1.781 -2.718 1.350", "H 1.084 0.712 1.850", "H -1.926 -0.480 3.871", "H -2.026 0.670 0.625", "H 2.208 2.293 0.931", "H 1.328 1.437 -0.043", "H 0.005 0.074 2.920", "H 0.683 -2.253 0.352", "H -1.475 0.924 4.346", "H -1.450 -1.276 0.161", "H -1.827 2.229 1.175", "H -2.135 0.997 2.204", "H -1.086 3.917 0.250", "H -0.037 2.979 0.931"], "saddle 3": ["F 1.311 0.190 -1.434", "Si 0.344 -1.047 -0.941", "F 1.707 -1.875 -0.366", "O -0.026 -2.232 -2.029", "Si 0.547 -3.716 -2.471", "O -1.079 -0.111 -1.618", "Si -2.135 -0.668 -2.803", "O -1.439 2.102 -0.698", "O 1.736 2.915 2.139", "O 1.173 -1.218 2.878", "O 0.250 1.215 3.279", "O -1.798 0.960 1.730", "O 1.152 2.838 -0.529", "O -0.342 -0.944 0.561", "H 0.526 -4.649 -1.319", "H -0.353 -4.218 -3.534", "H 1.928 -3.607 -2.999", "H -1.440 -0.880 -4.089", "H -2.833 -1.892 -2.362", "H -3.117 0.432 -2.952", "H -1.255 0.961 -1.194", "H -0.539 2.520 -0.642", "H -1.697 1.901 0.237", "H 2.680 2.725 2.262", "H 1.585 2.898 1.160", "H 2.134 -1.306 2.771", "H 0.926 -1.876 3.549", "H 0.662 0.297 3.189", "H 0.883 1.899 2.811", "H -2.654 0.705 2.108", "H -0.615 1.179 2.736", "H 1.515 3.551 -1.079", "H 1.459 2.005 -0.934", "H 0.231 -1.212 1.314", "H -1.428 0.157 1.272"], "intermediate 3": ["F 0.353 -1.218 -3.091", "Si 0.217 -1.240 -1.426", "F 1.832 -1.225 -1.231", "O -0.590 -2.669 -1.361", "Si -1.255 -3.768 -2.402", "O 0.150 -1.336 0.504", "Si -0.877 -2.347 1.397", "O 1.689 0.224 1.827", "O 2.557 2.319 0.283", "O 0.315 3.335 -0.375", "O -0.334 1.192 3.326", "O -0.158 2.493 -2.750", "O -0.577 0.195 -1.381", "O -1.309 1.682 0.814", "H -2.246 -3.110 -3.285", "H -1.926 -4.790 -1.567", "H -0.198 -4.404 -3.222", "H -0.729 -1.875 2.792", "H -0.446 -3.754 1.291", "H -2.264 -2.159 0.934", "H 1.065 0.606 2.496", "H 0.795 -0.729 1.023", "H 2.378 -0.242 2.327", "H 2.315 1.532 0.831", "H 3.012 1.962 -0.496", "H -0.356 2.768 0.138", "H 1.246 2.953 -0.125", "H -0.242 1.963 3.909", "H -0.774 0.511 3.862", "H 0.163 3.095 -1.364", "H 0.625 2.458 -3.322", "H -0.303 1.565 -2.434", "H -0.844 0.585 -0.517", "H -2.247 1.929 0.846", "H -1.038 1.500 1.748"], "saddle 4": ["F 0.363 -1.043 -3.316", "Si 0.232 -1.155 -1.690", "F 1.804 -1.154 -1.360", "O -0.515 -2.581 -1.538", "Si -1.209 -3.843 -2.351", "O 0.177 -1.324 0.593", "Si -0.926 -2.256 1.422", "O 1.802 0.267 1.941", "O 2.585 2.199 0.190", "O 0.352 3.303 -0.318", "O -0.354 1.144 3.347", "O -0.275 2.640 -2.720", "O -0.576 0.227 -1.439", "O -1.264 1.603 0.811", "H -2.142 -3.328 -3.380", "H -1.943 -4.652 -1.354", "H -0.151 -4.658 -2.992", "H -0.890 -1.843 2.846", "H -0.583 -3.693 1.316", "H -2.275 -2.020 0.862", "H 1.144 0.633 2.582", "H 0.828 -0.758 1.101", "H 2.487 -0.167 2.472", "H 2.365 1.473 0.827", "H 2.930 1.754 -0.601", "H -0.314 2.716 0.178", "H 1.282 2.879 -0.131", "H -0.351 1.911 3.943", "H -0.779 0.428 3.846", "H 0.151 3.140 -1.311", "H 0.459 2.648 -3.354", "H -0.398 1.695 -2.466", "H -0.805 0.552 -0.535", "H -2.203 1.845 0.827", "H -1.008 1.420 1.749"], "the products' complex": ["F -1.401 -2.123 -1.920", "Si 0.162 -2.035 -1.618", "F 0.819 -2.857 -2.826", "O 0.500 -2.780 -0.249", "Si 1.510 -3.148 1.014", "O -1.813 -0.671 0.927", "Si -2.325 -1.980 1.800", "O -3.077 0.761 -0.960", "O 0.116 3.110 -0.108", "O 0.086 1.032 1.706", "O 2.784 2.964 -0.658", "O 0.636 -0.503 -1.690", "O 2.213 0.341 0.085", "O -0.916 1.609 -1.938", "H 2.885 -3.316 0.490", "H 1.469 -2.051 2.003", "H 1.028 -4.410 1.614", "H -3.004 -2.886 0.847", "H -1.181 -2.673 2.440", "H -3.282 -1.574 2.861", "H -3.552 0.178 -1.572", "H -1.115 -0.052 1.280", "H -2.706 0.169 -0.253", "H 1.084 3.196 -0.302", "H -0.231 4.011 -0.017", "H 0.131 1.275 2.643", "H -0.005 1.878 1.206", "H 3.044 3.132 -1.578", "H 3.420 3.461 -0.118", "H 1.319 -0.149 -0.984", "H -0.320 0.798 -1.922", "H 1.571 0.524 0.810", "H 2.528 1.232 -0.191", "H -1.844 1.284 -1.580", "H -0.533 2.253 -1.242"]}, "run_times": ["search by a learned potential (OrbMol-v2) plus a model of solvation (35 atoms): 1,065 s on 32 vCPUs (AMD EPYC).", "convergence of saddles, with the descents to their ends, by B3LYP-D4 in C-PCM water, in PySCF, 5 runs (35 atoms): 1,154 to 1,821 s each on 16 vCPUs (AMD EPYC, Intel Xeon).", "relaxation of the lowest candidates by B3LYP-D4 in C-PCM water, in PySCF, 5 runs (35 atoms): 567 to 938 s each on 16 vCPUs (AMD EPYC, Intel Xeon).", "vibrations by B3LYP-D4 in C-PCM water, in PySCF, 9 runs (35 atoms): 1,110 to 1,614 s each on 32 vCPUs (AMD EPYC, Intel Xeon).", "def2-TZVPD single points in PySCF, in four functionals in SMD water, and in ωB97M-V also in C-PCM and a vacuum, 10 runs (35 atoms): 971 to 1,652 s each on 8 vCPUs (AMD EPYC, Intel Xeon).", "search by a learned potential (OrbMol-v2) plus a model of solvation, 2 runs (13 to 22 atoms): 125 to 898 s each on 16 vCPUs (AMD EPYC).", "relaxation of the lowest candidates by B3LYP-D4 in C-PCM water, in PySCF, 5 runs (3 to 22 atoms): 17 to 294 s each on 4 vCPUs (AMD EPYC).", "vibrations by B3LYP-D4 in C-PCM water, in PySCF, 2 runs (13 to 22 atoms): 110 to 265 s each on 16 vCPUs (AMD EPYC, Intel Xeon).", "search by a learned potential (OrbMol-v2) plus a model of solvation, 3 runs (3 to 10 atoms): 10 to 237 s each on 4 vCPUs (AMD EPYC, Intel Xeon).", "vibrations by B3LYP-D4 in C-PCM water, in PySCF, 3 runs (3 to 10 atoms): 7 to 150 s each on 4 vCPUs (AMD EPYC, Intel Xeon).", "def2-TZVPD single points in PySCF, in four functionals in SMD water, and in ωB97M-V also in C-PCM and a vacuum, 5 runs (3 to 22 atoms): 18 to 389 s each on 4 vCPUs (AMD EPYC, Intel Xeon)."]}